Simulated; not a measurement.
{"formula": "CuAgIn4", "space_group": "I4/mcm", "property": "plasma frequency and Fermi velocity", "method": {"name": "r²SCAN", "program": "The DFT code and BoltzTraP2 26.3.1", "known_error": "In our tests on 28 metals, its plasma frequencies missed the measured ones by 13% in the median and were mostly too high, most of all in the magnets Fe and FeSn, at 1.7 and 2.6 times the measured."}, "notes": ["BoltzTraP2 interpolated the bands from 1352 irreducible k-points. The sums over the Fermi surface are at 300 K, without spin–orbit coupling. The plasma frequency is Drude's, unscreened. All electrons are taken to have one mean free path λ, which isn't calculated. Correlations that make electrons heavier are left out."], "values": {"plasma_frequency_eV": 6.24, "rms_fermi_velocity_1e5_m_per_s": 9.57, "resistivity_times_mean_free_path_1e-16_ohm_m2": 13.2, "lowest_plasma_frequency_eV": 6.09, "highest_plasma_frequency_eV": 6.52, "resistivity_times_mean_free_path_along_best_axis_1e-16_ohm_m2": 12.7, "resistivity_times_mean_free_path_along_worst_axis_1e-16_ohm_m2": 13.5}, "structure": {"cell": {"a": 6.734, "c": 11.208}, "sites": [["Cu", "4a", 0, 0, 0.25], ["Ag", "4c", 0, 0, 0], ["In", "16l", 0.1593, 0.6593, 0.1367]], "relaxed_in": "r²SCAN", "starting_structure": "a calculated one from the Alexandria database"}, "ground_state": {"method": "r²SCAN", "program": "dft", "energy_above_hull_meV_per_atom": 40, "magnetic_order": "none"}, "notes_on_the_results": {"notes": ["The plasma frequency is 6.09 eV in the ab plane and 6.52 along c, with a root mean square of 6.24. On their own k-mesh, these sums have 0.34 states per eV and atom at the Fermi level.", "The resistivity times λ is 13.5 × 10⁻¹⁶ Ω m² in the ab plane and 12.7 along c, with a harmonic mean of 13.2."]}, "run_times": {"this_property": ["r²SCAN single point with band energies (12 atoms, 200 k-points, bands at 40 k-points): 21 s on 4 vCPUs (AMD EPYC).", "r²SCAN single point with band energies, 9 runs (12 atoms, 200 k-points): from 13 s (bands at 84 k-points) to 41 s (bands at 676 k-points) on 16 vCPUs (AMD EPYC), summing to 4.4 min.", "BoltzTraP2, band interpolation and Boltzmann transport, 5 runs (12 atoms): from 8 s (7 bands, 40 irreducible k-points) to 22 s (8 bands, 1,352 irreducible k-points) on 4 vCPUs (AMD EPYC), summing to 66 s.", "Together these used 76 vCPU-minutes."]}}